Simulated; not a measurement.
{"formula": "Zr8O3N", "space_group": "C2/m", "property": "surface energy and work function", "of": {"face": "(0 0 1)", "termination": "half a plane of O, with 2 Zr at 0.96 Å beneath it as cut"}, "method": {"name": "r²SCAN on a slab", "program": "dft", "known_error": "In our r²SCAN tests, work functions were 0.2 eV too low on average and up to 0.7 (37 faces of 16 crystals), and five elements' mean surface energies within 21% of measurement; compounds' are untested."}, "notes": ["The surface stress is rough: in our test on one face of a metal, it went from 0.8 to 1.9 N/m with the mesh and the thickness.", "The cut leaves half of one plane on each side, and a face that ends in a whole plane can have very different values.", "The cut breaks 35.2 Zr–Zr (3.14 to 3.33 Å) and 17.6 Zr–O (2.31 to 2.33 Å) bonds per nm², for the two new faces together.", "The slab is bare and stoichiometric. A learned potential (PET-OMat) chose its cut and starting positions, from which r²SCAN relaxed it. A reconstruction may have been missed, and no other thickness was tried."], "structure": {"cell": {"a": 10.375, "b": 6.577, "c": 7.695, "beta": 132.32}, "sites": [["Zr", "4i", 0.2101, 0, 0.672], ["Zr", "4i", 0.2961, 0, 0.3331], ["Zr", "8j", 0.043, 0.2539, 0.8349], ["O", "2a", 0, 0, 0], ["O", "4f", 0.25, 0.25, 0.5], ["N", "2b", 0, 0.5, 0]], "relaxed_in": "r²SCAN", "starting_structure": "a calculated one from the Alexandria database", "slab": {"atoms": 24, "thickness_A": 11.4, "surface_cell": {"a": 6.14, "b": 6.14, "gamma": 115.3}}}, "values": {"surface_energy_J_per_m2": 1.81, "work_function_eV": 3.8, "tensile_surface_stress_averaged_over_directions_N_per_m": 0.3, "outer_atoms_move_out_from_slab_middle_A": {"O": -0.25}}, "ground_state": {"method": "r²SCAN", "program": "dft", "energy_above_hull_meV_per_atom": 56, "magnetic_order": "none"}, "notes_on_the_results": {"notes": ["Another cut of this face gives 1.88 J/m², as the mean of its two sides."]}, "run_times": {"this_property": ["The learned potential PET-OMat, first guess at the structure, which DFT may not use (12 atoms): 32 s on 4 vCPUs (AMD EPYC).", "The learned potential PET-OMat, screening and relaxations of candidate slabs, 3 runs (at most 112 atoms): from 69 s (1 face) to 6.2 min (14 faces) on 16 vCPUs (AMD EPYC), summing to 8.6 min.", "r²SCAN relaxation in a fixed cell (36 atoms, 36 k-points, cell with vacuum, 6 steps): 6 s on one H100 GPU.", "r²SCAN relaxation in a fixed cell, 4 runs (cell with vacuum): from 33 s (24 atoms, 36 k-points, 8 steps) to 2.1 min (72 atoms, 18 k-points, 6 steps) on 16 vCPUs (AMD EPYC), summing to 4.9 min.", "r²SCAN single point, 7 runs: from 21 s (12 atoms, 972 k-points) to 2.6 min (72 atoms, 45 k-points, cell with vacuum) on 16 vCPUs (AMD EPYC), summing to 9.1 min.", "r²SCAN single point, 2 runs (12 atoms, 1,053 k-points): 1.8 to 3.0 min each on 4 vCPUs.", "Together these used 6.4 vCPU-hours and 6 s of an H100.", "These runs were for 5 cuts of its faces together."]}}